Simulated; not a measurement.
{"formula": "Zn2TiO4", "space_group": "P4_322", "property": "surface energy and band edges", "of": {"face": "(0 0 1)", "termination": "half a plane of Zn, with O at 0.91 Å beneath it as cut"}, "method": {"name": "r²SCAN on a slab, with HSE06 for the band edges that are marked so", "program": "dft", "known_error": "In our tests on ten faces, ionisation energies were on average 0.4 eV off in HSE06 and 0.8 in r²SCAN, and up to 1.1 and 1.7 too low (MgO), and seven faces' affinities 0.3 and 0.4 eV off on average, and up to 0.9 and 1.2; the surface energy is untested."}, "notes": ["The band edges are the crystal's own, and leave out the face's states in the gap.", "The cut leaves half of one plane on each side, and a face that ends in a whole plane can have very different values.", "The cut breaks 11.1 Zn–O (1.97 to 2.11 Å) and 5.6 Ti–O (1.96 Å) bonds per nm², for the two new faces together.", "The slab is bare and stoichiometric. A learned potential (PET-OMat) chose its cut and starting positions, from which r²SCAN relaxed it, with its middle held. A reconstruction may have been missed.", "The remaining notes are on the crystal's structure and ground state.", "The gap in r²SCAN is typically 20 to 30% too narrow, by our tests."], "structure": {"cell": {"a": 5.999, "c": 8.38}, "sites": [["Zn", "4a", 0, 0.2432, 0], ["Zn", "4c", 0.2534, 0.2534, 0.625], ["Ti", "4b", 0.5, 0.2376, 0], ["O", "8d", 0.0244, 0.2646, 0.2503], ["O", "8d", 0.265, 0.4844, 0.0168]], "relaxed_in": "r²SCAN", "starting_structure": "a measured one from the Crystallography Open Database", "slab": {"atoms": 168, "thickness_A": 25.1, "surface_cell": {"a": 8.48, "b": 8.48, "gamma": 90.0}}}, "values": {"surface_energy_J_per_m2": 1.07, "ionisation_energy_eV": 6.43, "electron_affinity_eV": 3.65, "ionisation_energy_hse06_eV": 7.24, "electron_affinity_hse06_eV": 3.08, "gap_at_face_eV": 2.53, "filled_surface_states_above_valence_top_eV": 0.25, "tensile_surface_stress_averaged_over_directions_N_per_m": 0.7, "outer_atoms_move_out_from_slab_middle_A": {"Zn": -0.69}}, "ground_state": {"method": "r²SCAN", "program": "dft", "energy_above_hull_meV_per_atom": 13, "magnetic_order": "none"}, "run_times": {"this_property": ["The learned potential PET-OMat, first guess at the structure, which DFT may not use (28 atoms): 11 s on 4 vCPUs (AMD EPYC).", "The learned potential PET-OMat, screening and relaxations of candidate slabs, 4 runs: from 1.8 min (at most 128 atoms, 1 face) to 8.2 min (at most 128 atoms, 10 faces) on 16 vCPUs (AMD EPYC), summing to 21 min.", "r²SCAN relaxation in a fixed cell, 6 runs (4 k-points, cell with vacuum): from 50 s (84 atoms, 7 steps) to 2.2 min (168 atoms, 8 steps) on 16 vCPUs (AMD EPYC), summing to 7.6 min.", "r²SCAN single point, 10 runs: from 14 s (56 atoms, 30 k-points) to 97 s (168 atoms, 9 k-points, cell with vacuum) on 16 vCPUs (AMD EPYC), summing to 7.7 min.", "r²SCAN single point, 2 runs: 15 s (28 atoms, 54 k-points) and 26 s (56 atoms, 3×3×3 k-mesh) on 4 vCPUs (AMD EPYC).", "r²SCAN single point with band energies, 3 runs (cell with vacuum): from 2.6 min (168 atoms, 6 k-points, bands at 14 k-points) to 4.2 min (168 atoms, 9 k-points, bands at 16 k-points) on 16 vCPUs (AMD EPYC), summing to 11 min.", "r²SCAN single point with band energies (28 atoms, 32 k-points, bands at 1 k-point): 12 s on 4 vCPUs (AMD EPYC).", "HSE06 single point with band energies (28 atoms, 32 k-points, bands at 3 k-points): 49 s on 16 vCPUs (AMD EPYC).", "HSE06 single point, 2 runs (112 atoms, 4 k-points, cell with vacuum): 36 min to 2.1 h each on 32 vCPUs (AMD EPYC).", "HSE06 single point (84 atoms, 4 k-points, cell with vacuum): 52 min on 16 vCPUs (AMD EPYC).", "Together these used 113 vCPU-hours.", "These runs were for 3 cuts of its faces together."]}}